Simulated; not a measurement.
{"series": "recombinative desorption, as the cover of the other sites changes (reaction: F* + H* → HF(g); crystal: Ge; face: (001)-2×1; at the two atoms of one dimer (Ge–F and Sn–H))", "what_changes": "the cover of the other sites", "about": "These values are gathered from the members' own records, and the series may have further members that aren't given here. A pair of members is compared in the methods that have both. The methods disagree on it if two put it in opposite orders, each by more than any stated margin, and it's otherwise too close to tell if one is within that margin. Signs are counted likewise. A percentage is null where the mean size is within the margin. Agreement between methods doesn't show that they're right.", "quantities": [{"quantity": "the barrier from the lowest earlier minimum on the surface to the saddle, in eV", "methods_and_checks": [{"for": ["Cl", "H"], "about": "Plane-wave PAW DFT on slabs in the DFT code, with no zero-point terms. A learned potential proposed the structures, r²SCAN+rVV10 converged them, and any other method is a single point on those. This sort of step missed our check against measurements. Against 6 measured barriers to the desorption of H₂ from Si, Ge and diamond, and of HCl and HBr from Ge, with zero-point terms added and the lowest of our mechanisms for each, r²SCAN+rVV10 was off by 0.33 eV on average (15% of their mean size), and too high in 4. On the same structures the error was 0.34 eV (15%) in HSE06-D3(BJ), 0.43 eV (19%) in rev-vdW-DF2, 0.49 eV (21%) in RPBE. Of 8 differences over 0.3 eV between those cases, r²SCAN+rVV10 had the right sign in 8, and was off by 0.63 eV (39%) on average. Most of the references rest on desorption peaks with an assumed prefactor, and are uncertain by about 15%. The largest misses, on diamond, are each for one mechanism. RPBE has no dispersion term, so can put a state that dispersion binds, as it does a large adsorbed molecule, far too high. The methods' agreement is therefore also counted without it. A value “on a cluster” is a hybrid's on the slab, corrected to the named method on a cluster that is cut from it, and so isn't independent of that hybrid's."}, {"for": ["none"], "about": "Plane-wave PAW DFT on slabs in the DFT code, with no zero-point terms. A learned potential proposed the structures, r²SCAN+rVV10 converged them, and any other method is a single point on those. This sort of step missed our check against measurements. Against 6 measured barriers to the desorption of H₂ from Si, Ge and diamond, and of HCl and HBr from Ge, with zero-point terms added and the lowest of our mechanisms for each, r²SCAN+rVV10 was off by 0.33 eV on average (15% of their mean size), and too high in 4. On the same structures the error was 0.34 eV (15%) in HSE06-D3(BJ), 0.43 eV (19%) in rev-vdW-DF2, 0.49 eV (21%) in RPBE. Of 8 differences over 0.3 eV between those cases, r²SCAN+rVV10 had the right sign in 8, and was off by 0.63 eV (39%) on average. Most of the references rest on desorption peaks with an assumed prefactor, and are uncertain by about 15%. The largest misses, on diamond, are each for one mechanism. RPBE has no dispersion term, so can put a state that dispersion binds, as it does a large adsorbed molecule, far too high. The methods' agreement is therefore also counted without it."}], "members": [{"member": "Cl", "r²SCAN+rVV10": 1.6, "HSE06-D3(BJ)": 1.67, "rev-vdW-DF2": 1.38, "RPBE": 1.51, "ωB97M-V on a cluster": 1.85}, {"member": "H", "r²SCAN+rVV10": 1.67, "HSE06-D3(BJ)": 1.76, "rev-vdW-DF2": 1.43, "RPBE": 1.53, "ωB97M-V on a cluster": 1.93}, {"member": "none", "r²SCAN+rVV10": 1.62, "HSE06-D3(BJ)": 1.7, "rev-vdW-DF2": 1.4, "RPBE": 1.49}], "agreement": {"margin": 0.03, "all methods but RPBE and ωB97M-V on a cluster": {"on_each_member's_sign": {"agree": 3, "disagree": 0}, "on_each_pair's_order": {"agree": 1, "disagree": 0, "too_close_to_tell": 2}}, "all methods": {"on_each_member's_sign": {"agree": 3, "disagree": 0}, "on_each_pair's_order": {"agree": 0, "disagree": 0, "too_close_to_tell": 3}}, "HSE06-D3(BJ) against r²SCAN+rVV10": {"on_each_member's_sign": {"agree": 3, "disagree": 0}, "on_each_pair's_order": {"agree": 2, "disagree": 0, "too_close_to_tell": 1}, "mean_difference": 0.08, "mean_absolute_difference_as_percent_of_the_mean_size": 4.9, "mean_absolute_difference_in_changes_between_members_as_percent_of_their_mean_size": 28.6}, "rev-vdW-DF2 against r²SCAN+rVV10": {"on_each_member's_sign": {"agree": 3, "disagree": 0}, "on_each_pair's_order": {"agree": 1, "disagree": 0, "too_close_to_tell": 2}, "mean_difference": -0.227, "mean_absolute_difference_as_percent_of_the_mean_size": 13.9, "mean_absolute_difference_in_changes_between_members_as_percent_of_their_mean_size": 28.6}, "RPBE against r²SCAN+rVV10": {"on_each_member's_sign": {"agree": 3, "disagree": 0}, "on_each_pair's_order": {"agree": 1, "disagree": 0, "too_close_to_tell": 2}, "mean_difference": -0.12, "mean_absolute_difference_as_percent_of_the_mean_size": 7.4, "mean_absolute_difference_in_changes_between_members_as_percent_of_their_mean_size": 71.4}, "ωB97M-V on a cluster against r²SCAN+rVV10": {"on_each_member's_sign": {"agree": 2, "disagree": 0}, "on_each_pair's_order": {"agree": 1, "disagree": 0}, "mean_difference": 0.255, "mean_absolute_difference_as_percent_of_the_mean_size": 15.6, "mean_absolute_difference_in_changes_between_members_as_percent_of_their_mean_size": 14.3}}}, {"quantity": "the largest rise on the whole way from the reactants to the products, any desorption included, in eV", "methods_and_checks": [{"for": ["Cl", "H"], "about": "Plane-wave PAW DFT on slabs in the DFT code, with no zero-point terms. A learned potential proposed the structures, r²SCAN+rVV10 converged them, and any other method is a single point on those. This sort of step missed our check against measurements. Against 6 measured barriers to the desorption of H₂ from Si, Ge and diamond, and of HCl and HBr from Ge, with zero-point terms added and the lowest of our mechanisms for each, r²SCAN+rVV10 was off by 0.33 eV on average (15% of their mean size), and too high in 4. On the same structures the error was 0.34 eV (15%) in HSE06-D3(BJ), 0.43 eV (19%) in rev-vdW-DF2, 0.49 eV (21%) in RPBE. Of 8 differences over 0.3 eV between those cases, r²SCAN+rVV10 had the right sign in 8, and was off by 0.63 eV (39%) on average. Most of the references rest on desorption peaks with an assumed prefactor, and are uncertain by about 15%. The largest misses, on diamond, are each for one mechanism. RPBE has no dispersion term, so can put a state that dispersion binds, as it does a large adsorbed molecule, far too high. The methods' agreement is therefore also counted without it. A value “on a cluster” is a hybrid's on the slab, corrected to the named method on a cluster that is cut from it, and so isn't independent of that hybrid's."}, {"for": ["none"], "about": "Plane-wave PAW DFT on slabs in the DFT code, with no zero-point terms. A learned potential proposed the structures, r²SCAN+rVV10 converged them, and any other method is a single point on those. This sort of step missed our check against measurements. Against 6 measured barriers to the desorption of H₂ from Si, Ge and diamond, and of HCl and HBr from Ge, with zero-point terms added and the lowest of our mechanisms for each, r²SCAN+rVV10 was off by 0.33 eV on average (15% of their mean size), and too high in 4. On the same structures the error was 0.34 eV (15%) in HSE06-D3(BJ), 0.43 eV (19%) in rev-vdW-DF2, 0.49 eV (21%) in RPBE. Of 8 differences over 0.3 eV between those cases, r²SCAN+rVV10 had the right sign in 8, and was off by 0.63 eV (39%) on average. Most of the references rest on desorption peaks with an assumed prefactor, and are uncertain by about 15%. The largest misses, on diamond, are each for one mechanism. RPBE has no dispersion term, so can put a state that dispersion binds, as it does a large adsorbed molecule, far too high. The methods' agreement is therefore also counted without it."}], "members": [{"member": "Cl", "r²SCAN+rVV10": 1.6, "HSE06-D3(BJ)": 1.67, "rev-vdW-DF2": 1.38, "RPBE": 1.51, "ωB97M-V on a cluster": 1.85}, {"member": "H", "r²SCAN+rVV10": 1.67, "HSE06-D3(BJ)": 1.76, "rev-vdW-DF2": 1.43, "RPBE": 1.53, "ωB97M-V on a cluster": 1.93}, {"member": "none", "r²SCAN+rVV10": 1.62, "HSE06-D3(BJ)": 1.7, "rev-vdW-DF2": 1.4, "RPBE": 1.49}], "agreement": {"margin": 0.03, "all methods but RPBE and ωB97M-V on a cluster": {"on_each_member's_sign": {"agree": 3, "disagree": 0}, "on_each_pair's_order": {"agree": 1, "disagree": 0, "too_close_to_tell": 2}}, "all methods": {"on_each_member's_sign": {"agree": 3, "disagree": 0}, "on_each_pair's_order": {"agree": 0, "disagree": 0, "too_close_to_tell": 3}}, "HSE06-D3(BJ) against r²SCAN+rVV10": {"on_each_member's_sign": {"agree": 3, "disagree": 0}, "on_each_pair's_order": {"agree": 2, "disagree": 0, "too_close_to_tell": 1}, "mean_difference": 0.08, "mean_absolute_difference_as_percent_of_the_mean_size": 4.9, "mean_absolute_difference_in_changes_between_members_as_percent_of_their_mean_size": 28.6}, "rev-vdW-DF2 against r²SCAN+rVV10": {"on_each_member's_sign": {"agree": 3, "disagree": 0}, "on_each_pair's_order": {"agree": 1, "disagree": 0, "too_close_to_tell": 2}, "mean_difference": -0.227, "mean_absolute_difference_as_percent_of_the_mean_size": 13.9, "mean_absolute_difference_in_changes_between_members_as_percent_of_their_mean_size": 28.6}, "RPBE against r²SCAN+rVV10": {"on_each_member's_sign": {"agree": 3, "disagree": 0}, "on_each_pair's_order": {"agree": 1, "disagree": 0, "too_close_to_tell": 2}, "mean_difference": -0.12, "mean_absolute_difference_as_percent_of_the_mean_size": 7.4, "mean_absolute_difference_in_changes_between_members_as_percent_of_their_mean_size": 71.4}, "ωB97M-V on a cluster against r²SCAN+rVV10": {"on_each_member's_sign": {"agree": 2, "disagree": 0}, "on_each_pair's_order": {"agree": 1, "disagree": 0}, "mean_difference": 0.255, "mean_absolute_difference_as_percent_of_the_mean_size": 15.6, "mean_absolute_difference_in_changes_between_members_as_percent_of_their_mean_size": 14.3}}}, {"quantity": "the reaction energy, in eV", "methods_and_checks": [{"for": ["Cl", "H"], "about": "Plane-wave PAW DFT on slabs in the DFT code, with no zero-point terms. A learned potential proposed the structures, r²SCAN+rVV10 converged them, and any other method is a single point on those. This sort of step missed our check against measurements. Against 6 measured barriers to the desorption of H₂ from Si, Ge and diamond, and of HCl and HBr from Ge, with zero-point terms added and the lowest of our mechanisms for each, r²SCAN+rVV10 was off by 0.33 eV on average (15% of their mean size), and too high in 4. On the same structures the error was 0.34 eV (15%) in HSE06-D3(BJ), 0.43 eV (19%) in rev-vdW-DF2, 0.49 eV (21%) in RPBE. Of 8 differences over 0.3 eV between those cases, r²SCAN+rVV10 had the right sign in 8, and was off by 0.63 eV (39%) on average. Most of the references rest on desorption peaks with an assumed prefactor, and are uncertain by about 15%. The largest misses, on diamond, are each for one mechanism. RPBE has no dispersion term, so can put a state that dispersion binds, as it does a large adsorbed molecule, far too high. The methods' agreement is therefore also counted without it. A value “on a cluster” is a hybrid's on the slab, corrected to the named method on a cluster that is cut from it, and so isn't independent of that hybrid's."}, {"for": ["none"], "about": "Plane-wave PAW DFT on slabs in the DFT code, with no zero-point terms. A learned potential proposed the structures, r²SCAN+rVV10 converged them, and any other method is a single point on those. This sort of step missed our check against measurements. Against 6 measured barriers to the desorption of H₂ from Si, Ge and diamond, and of HCl and HBr from Ge, with zero-point terms added and the lowest of our mechanisms for each, r²SCAN+rVV10 was off by 0.33 eV on average (15% of their mean size), and too high in 4. On the same structures the error was 0.34 eV (15%) in HSE06-D3(BJ), 0.43 eV (19%) in rev-vdW-DF2, 0.49 eV (21%) in RPBE. Of 8 differences over 0.3 eV between those cases, r²SCAN+rVV10 had the right sign in 8, and was off by 0.63 eV (39%) on average. Most of the references rest on desorption peaks with an assumed prefactor, and are uncertain by about 15%. The largest misses, on diamond, are each for one mechanism. RPBE has no dispersion term, so can put a state that dispersion binds, as it does a large adsorbed molecule, far too high. The methods' agreement is therefore also counted without it."}], "members": [{"member": "Cl", "r²SCAN+rVV10": 1.2, "HSE06-D3(BJ)": 1.0, "rev-vdW-DF2": 0.75, "RPBE": 0.53, "ωB97M-V on a cluster": 1.19}, {"member": "H", "r²SCAN+rVV10": 1.4, "HSE06-D3(BJ)": 1.23, "rev-vdW-DF2": 1.0, "RPBE": 0.8, "ωB97M-V on a cluster": 1.43}, {"member": "none", "r²SCAN+rVV10": 1.23, "HSE06-D3(BJ)": 1.04, "rev-vdW-DF2": 0.88, "RPBE": 0.66}], "agreement": {"margin": 0.03, "all methods but RPBE and ωB97M-V on a cluster": {"on_each_member's_sign": {"agree": 3, "disagree": 0}, "on_each_pair's_order": {"agree": 2, "disagree": 0, "too_close_to_tell": 1}}, "all methods": {"on_each_member's_sign": {"agree": 3, "disagree": 0}, "on_each_pair's_order": {"agree": 2, "disagree": 0, "too_close_to_tell": 1}}, "HSE06-D3(BJ) against r²SCAN+rVV10": {"on_each_member's_sign": {"agree": 3, "disagree": 0}, "on_each_pair's_order": {"agree": 2, "disagree": 0, "too_close_to_tell": 1}, "mean_difference": -0.187, "mean_absolute_difference_as_percent_of_the_mean_size": 14.6, "mean_absolute_difference_in_changes_between_members_as_percent_of_their_mean_size": 15.0}, "rev-vdW-DF2 against r²SCAN+rVV10": {"on_each_member's_sign": {"agree": 3, "disagree": 0}, "on_each_pair's_order": {"agree": 2, "disagree": 0, "too_close_to_tell": 1}, "mean_difference": -0.4, "mean_absolute_difference_as_percent_of_the_mean_size": 31.3, "mean_absolute_difference_in_changes_between_members_as_percent_of_their_mean_size": 50.0}, "RPBE against r²SCAN+rVV10": {"on_each_member's_sign": {"agree": 3, "disagree": 0}, "on_each_pair's_order": {"agree": 2, "disagree": 0, "too_close_to_tell": 1}, "mean_difference": -0.613, "mean_absolute_difference_as_percent_of_the_mean_size": 48.0, "mean_absolute_difference_in_changes_between_members_as_percent_of_their_mean_size": 50.0}, "ωB97M-V on a cluster against r²SCAN+rVV10": {"on_each_member's_sign": {"agree": 2, "disagree": 0}, "on_each_pair's_order": {"agree": 1, "disagree": 0}, "mean_difference": 0.01, "mean_absolute_difference_as_percent_of_the_mean_size": 1.5, "mean_absolute_difference_in_changes_between_members_as_percent_of_their_mean_size": 20.0}}}]}